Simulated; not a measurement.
{"formula": "SrLaSbTe", "space_group": "R3m", "property": "band gap under pressure", "method": {"name": "r²SCAN+rVV10, from cells of slightly less and more volume with the shape and atoms relaxed, at 0 K", "program": "dft", "known_error": "In our tests of r²SCAN on nine mostly stiff crystals without moments, the gap's dE/d ln V was on average 1.0 eV from the measured one and its dE/dP 7 meV per GPa, though a soft crystal's error per GPa can be many times that."}, "notes": ["The slopes leave out spin–orbit coupling, which can change them.", "The remaining notes are on the crystal's structure and ground state.", "Without spin–orbit coupling, a narrow gap in r²SCAN+rVV10 of a compound of Sb, Te, Hg or Tl can be too wide as well as too narrow.", "With spin–orbit coupling a gap in r²SCAN+rVV10 is usually too narrow, so it needn't be nearer the real one than the gap without."], "structure": {"cell": {"a": 4.674, "c": 22.954}, "sites": [["Sr", "3a", 0, 0, 0], ["La", "3a", 0, 0, 0.4928], ["Sb", "3a", 0, 0, 0.7514], ["Te", "3a", 0, 0, 0.2448]], "relaxed_in": "r²SCAN+rVV10", "starting_structure": "a calculated one from the Alexandria database"}, "values": {"gap_slope_with_pressure_meV_per_GPa": -60.9, "gap_slope_with_log_volume_eV": 2.68, "least_direct_gap_slope_with_log_volume_eV": 2.33, "hydrostatic_bulk_modulus_GPa": 44.0}, "ground_state": {"method": "r²SCAN+rVV10", "program": "dft", "energy_above_hull_meV_per_atom": 66, "band_gap_eV": 0.75, "band_gap_with_spin_orbit_eV": 0.55, "magnetic_order": "none"}, "notes_on_the_results": {"notes": ["With 2% less and more volume (steps of 0.02 in ln V), and the shape and atoms relaxed, the pressure changes by +0.91 and −0.84 GPa, which is a bulk modulus of 44.0 GPa. Each 1% of volume changes a by 0.32% and c by 0.36%.", "The r²SCAN+rVV10 gap changes by −55 meV when squeezed and by +52 meV when stretched, so dE/d ln V is 2.68 eV and dE/dP is −60.9 meV per GPa.", "The least direct gap changes by −48 meV when squeezed and by +45 meV when stretched, so its dE/d ln V is 2.33 eV and its dE/dP is −52.9 meV per GPa."]}, "run_times": {"this_property": ["r²SCAN+rVV10 relaxation in a fixed cell, 5 runs (4 atoms, 256 k-points): from 11 s (1 step) to 29 s (4 steps) on 4 vCPUs (AMD EPYC), summing to 90 s.", "r²SCAN+rVV10 single point with band energies, 3 runs (4 atoms, 196 k-points): from 12 s to 16 s (both of those: bands at 26 k-points) on 4 vCPUs (AMD EPYC), summing to 43 s.", "Together these used 8.9 vCPU-minutes."]}}